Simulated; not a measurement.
{"formula": "LaFeP2", "space_group": "P4/nmm", "property": "altermagnetism and spin splitting", "method": {"name": "r²SCAN", "program": "dft", "known_error": "Its classing of a given order agreed with a second analysis for all 137 antiferromagnets in our tests, so it is as sure as the calculated order and structure."}, "notes": ["In the calculated order, spins are opposed in half of the Fe–Fe pairs at 2.69 Å and in all at 3.80 Å. The real crystal's pattern can be another.", "The remaining notes are on the crystal's structure and ground state.", "r²SCAN puts the magnetic metals Cr, Fe and Co too low in energy beside many of their compounds, so one that has been made can seem unstable, most of all where that element is among its competing phases.", "In square sheets of Fe in tetrahedra, r²SCAN gives moments that are too large, and often a gap. Real crystals with such sheets are mostly metals, with smaller moments or, as in FeSe and LiFeAs, no magnetic order.", "r²SCAN can give a metal moments that are too large, or that the real one lacks, and can choose the wrong order."], "caution": "The crystal's structure or ground state is in some doubt; see the notes after the results.", "structure": {"origin_choice": 2, "cell": {"a": 3.805, "c": 10.401}, "sites": [["La", "2c", 0.25, 0.25, 0.2733], ["Fe", "2a", 0.75, 0.25, 0], ["P", "2b", 0.75, 0.25, 0.5], ["P", "2c", 0.25, 0.25, 0.874]], "relaxed_in": "r²SCAN", "starting_structure": "a guess, made by putting other elements into a known structure and scaling its cell"}, "values": {"is_altermagnet": false, "largest_spin_moment_within_a_sphere_μB": 2.39}, "ground_state": {"method": "r²SCAN", "program": "dft", "energy_above_hull_meV_per_atom": 159, "magnetic_order": "antiferromagnetic"}, "notes_on_the_results": {"notes": ["It isn't an altermagnet, since a translation takes one spin's atoms to the other's, which makes the two spins' bands the same at every k-point. None of the orders that were searched is one.", "The remaining notes are on the crystal's structure and ground state.", "The crystal's relaxation moved far from the starting structure.", "In its magnetic order, a distortion strains the crystal by up to 1.0%, which is averaged out in the structure that is given."]}}